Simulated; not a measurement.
{"formula": "V6O7F5", "space_group": "P1", "property": "a calculation that gave no result", "of": {"calculation": "a fit to the energies of spin orders", "settings": {"transition": "Curie"}}, "method": {"name": "a fit to the energies of spin orders, for the crystal as relaxed in r²SCAN+U (U = 1 eV on V)", "program": "The DFT code for the ground state"}, "notes": ["The remaining notes are on the crystal's structure and ground state.", "In our tests on oxides, the gap in r²SCAN with a U missed measured ones by 0.5 eV on average, and was about as often too wide as too narrow.", "r²SCAN+U can choose the wrong magnetic order, or give one to a crystal that really has none."], "structure": {"cell": {"a": 4.582, "b": 5.511, "c": 7.658, "alpha": 86.21, "beta": 89.74, "gamma": 89.89}, "sites": [["V", "1a", 0, 0, 0], ["V", "1a", 0.0015, 0.3113, 0.6355], ["V", "1a", 0.0153, 0.6463, 0.3348], ["V", "1a", 0.5121, 0.1497, 0.3182], ["V", "1a", 0.5413, 0.4665, 0.9768], ["V", "1a", 0.5705, 0.8226, 0.6617], ["O", "1a", 0.2262, 0.3584, 0.4113], ["O", "1a", 0.3236, 0.1808, 0.0767], ["O", "1a", 0.7217, 0.1139, 0.5456], ["O", "1a", 0.7361, 0.7808, 0.8938], ["O", "1a", 0.8171, 0.6191, 0.5505], ["O", "1a", 0.8323, 0.9431, 0.2186], ["O", "1a", 0.8343, 0.2766, 0.8796], ["F", "1a", 0.2236, 0.0108, 0.7511], ["F", "1a", 0.2327, 0.682, 0.0945], ["F", "1a", 0.3205, 0.8529, 0.4347], ["F", "1a", 0.3249, 0.5174, 0.749], ["F", "1a", 0.7284, 0.443, 0.2138]], "relaxed_in": "r²SCAN+U (U = 1 eV on V)", "starting_structure": "a calculated one from the Materials Project"}, "ground_state": {"method": "r²SCAN+U", "program": "dft", "energy_above_hull_meV_per_atom": 30, "magnetic_order": "ferromagnetic"}, "notes_on_the_results": {"notes": ["The calculation in r²SCAN+U (U = 1 eV on V) gave no ordering temperature. The couplings were to be fitted to the energies of collinear orders. 13 runs were made, in cells of up to 18 atoms, of which 4 are left out, for moments that changed their sizes or directions. The k-meshes have 192 points. That leaves too few to fix the couplings, so there are no values. Spins that turn over or change size with their order don't follow a Heisenberg model."]}, "run_times": {"this_calculation": ["r²SCAN+U single point, 13 runs (18 atoms, 192 k-points, spin-polarised): 26 s to 1.7 min each on 16 vCPUs, summing to 11 min."]}}